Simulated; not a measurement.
{"property": "XPS core-level shifts at a defect", "host": "bixbyite In₂O₃", "formula": "In2O3", "space_group": "Ia-3", "defect": "Mg on a site of In next to Mg on a site of In", "symbol": "Mg_In–Mg_In(0)", "charge": 0, "series": ["Core-level shifts of Mg in bixbyite In₂O₃", "Core-level shifts of the host's atoms around a guest on a site of In next to Mg on a site of In in bixbyite In₂O₃"], "method": "Every value is calculated by DFT, and not measured, in the plane-wave PAW program VASP 6.6.1. The cell has 160 sites, on a lattice from r²SCAN in our DFT code, with one mean-value k-point, a cutoff of 410 eV and the PAW files In_d, Mg_GW and O. The start is the lowest state of this charge in an earlier search of many sites, shapes and spins, in r²SCAN and HSE06. Its relaxation is in the meta-GGA r²SCAN, as a closed shell. That state's bonds, charges and core levels are used to choose at most three atoms, within 5.5 Å of the defect. On that structure, r²SCAN, the screened hybrid HSE06 and the GGA PBEsol give each one's binding energy as the difference of two total energies (ΔSCF), without and with a whole core hole. Its electron leaves the cell, the valence electrons relax, and the atoms and the other core electrons are held. The hole has no spin, and there is no spin–orbit coupling. Such an energy holds a constant of the PAW file, so only its shift is given, from a reference in the same supercell. Our own code aligns each cell with the perfect one by its far atoms' core levels, and takes out the potential of a charged defect's images, as Kumagai and Oba's point charges (Phys. Rev. B 89, 195205) in the crystal's calculated static permittivity. Bader charges are from critic2, with the smooth valence density summed in the whole density's basins, so they can differ from all-electron ones. The warm-ups start from neutral atoms' density, which in a charged cell draws a harmless warning from VASP's mixer (BRMIX).", "definitions": "A positive shift is to a higher binding energy. It's that between two peaks of one sample, with one Fermi level, in the limit of few defects. A defect that moves the Fermi level also moves all the peaks together, which isn't counted. A charged defect's own potential is counted, with no screening by free carriers or by a nearby defect of the other sign. The initial-state part is from the Kohn–Sham core level in the ground state, and the screening part is the rest, which is negative where the electrons screen the hole better than at the reference. The final state is the one that an SCF with a closed shell reached, and there are no satellites, widths or intensities. Few atoms lie beside a dilute defect, so a shift doesn't show that its peak could be seen. A small v is a vacancy.", "lab_check": "This method missed its lab check, whose mark was a mean miss of 25%. On 36 shifts of a host's atom with one or two known bonds changed, r²SCAN's mean miss was 0.63 eV, or 56% of the measured shifts' mean size (59% in HSE06 and 52% in PBEsol). Of the 34 that were measured at 0.3 eV or more, it gave 33 the right sign and 1 almost no shift, but it gave the smaller shift of Si–H in silicon the wrong sign. All are lines of O, C, Si, Ge or As, so no metal's line was checked, and none was measured at a lone defect in a bulk crystal. They are of the same bond at a surface, at an interface or in a film, where its strain, screening and charge differ. Our shift was too large in 13 of the 14 where our defect was charged (mostly O–H), and too small in 15 of the 22 where it was neutral. On 6 shifts between two forms of a guest, mostly in heavily doped or implanted samples, r²SCAN's mean miss was 2.55 eV (89%), with every sign right. Most of that miss is from two shifts in SiO₂ between forms of opposite charge, which it made about 2.5 times too large.", "known_error": "In our tests in r²SCAN, a cell about twice as large moved 35 shifts at 16 charged defects by a mean 0.02 eV (1.5% of their mean size) and at most 0.08, and 12 shifts at 6 neutral ones by a mean 0.04 eV (6%) and at most 0.15, at a deep defect in silicon. A cutoff of 600 eV with harder PAW files for the light elements moved 20 shifts by a mean 0.01 eV (0.7%). Like atoms' core levels in the perfect cells differ by up to 0.04 eV, and mostly by under 0.01, so a shift of under 0.1 eV means little. Searching 61 defects again, with three times the random moves, found a lower state at 7 of their 183 stable charges (4%).", "notes": ["In our test on one pair of gas molecules, the frozen core of this PAW file for Mg made the Mg 2p shift 13% larger than all-electron ΔSCF's in PySCF."], "lines": [{"line": "Mg 2p", "atom": "Mg1", "which": "the defect's own Mg", "neighbours_in_r²SCAN": "5 O at 1.98 to 2.15 Å", "Bader_charge_in_r²SCAN_e": 1.69, "against": "the line of Mg_In(-1) in the same crystal", "shift_eV": {"r²SCAN": 0.29, "HSE06": 0.32, "PBEsol": 0.31}, "agreement_between_methods": "The three methods agree on the sign. They span 0.03 eV, or 10% of their mean size.", "parts_in_r²SCAN_eV": {"initial_state": 0.32, "screening": -0.03}, "alignment_and_images_included_in_r²SCAN_eV": 0.19, "reference_sites_in_r²SCAN": [{"neighbours": "6 O at 2.15 Å", "Bader_charge_e": 1.7}]}, {"line": "Mg 2p", "atom": "Mg2", "which": "the defect's own Mg", "neighbours_in_r²SCAN": "6 O at 2.04 to 2.12 Å", "Bader_charge_in_r²SCAN_e": 1.69, "against": "the line of Mg_In(-1) in the same crystal", "shift_eV": {"r²SCAN": 0.38, "HSE06": 0.4, "PBEsol": 0.34}, "agreement_between_methods": "The three methods agree on the sign. They span 0.06 eV, or 16% of their mean size.", "parts_in_r²SCAN_eV": {"initial_state": 0.37, "screening": 0.01}, "alignment_and_images_included_in_r²SCAN_eV": 0.19, "reference_sites_in_r²SCAN": [{"neighbours": "6 O at 2.15 Å", "Bader_charge_e": 1.7}]}, {"line": "O 1s", "atom": "O5", "which": "the O whose bonds the defect changes most, or one of several such, which is on or near a site of its own, 2.1 Å from the nearest part of the defect", "neighbours_in_r²SCAN": "1 O at 1.52 Å, 1 Mg at 2.06 Å and 2 In at 2.38 to 2.39 Å", "Bader_charge_in_r²SCAN_e": -0.76, "against": "the line of O in the perfect crystal", "note": "With the hole the lowest empty level lies only 0.15 eV in PBEsol above the highest filled one, at this k-point. So some charge may have fallen towards that hole, or another final state may lie close by, and this shift is less sure.", "shift_eV": {"r²SCAN": 2.08, "HSE06": 2.2, "PBEsol": 1.92}, "agreement_between_methods": "The three methods agree on the sign. They span 0.28 eV, or 14% of their mean size.", "parts_in_r²SCAN_eV": {"initial_state": 1.83, "screening": 0.25}, "alignment_and_images_included_in_r²SCAN_eV": -0.19, "reference_sites_in_r²SCAN": [{"neighbours": "4 In at 2.13 to 2.23 Å", "Bader_charge_e": -1.29}]}], "structure_in_r²SCAN": {"shape": "One Mg lies on a 6-fold site of In, with 5 O at 1.98 to 2.15 Å. One Mg lies on a 6-fold site of In, with 6 O at 2.04 to 2.12 Å. Those two atoms are 3.46 Å apart. Of the host's other atoms, these have drawn together: O–O from 2.96 to 1.52 Å. Of the host's other atoms, these have drawn apart: In–O from 2.23 to 3.01 Å. The site of In that holds Mg is of kind 2 of 2, which has 6 O at 2.13 to 2.23 Å in the perfect crystal. The site of In that holds Mg is of kind 2 of 2, which has 6 O at 2.13 to 2.23 Å in the perfect crystal.", "largest_force_eV_per_Å": 0.03, "triplet_above_the_closed_shell_at_this_structure_and_k_point_eV": 2.29, "nearest_and_most_shifted_atoms": {"columns": "atom, x, y and z (Å from the defect's middle), Bader charge (e), and initial-state shift (eV; In 3d, Mg 2p and O 1s) from its own site in the perfect crystal, or for one of the defect's own atoms from its reference", "rows": ["Mg1 1.122 -1.300 -0.218 +1.69 +0.32", "Mg2 -1.122 1.300 0.218 +1.69 +0.37", "O3 2.599 -2.179 0.766 -1.35 -0.51", "O4 0.289 0.104 1.084 -1.42 -0.82", "O5 -0.665 0.789 -1.725 -0.76 +1.83", "O6 2.394 -0.229 -1.451 -1.33 -0.22", "O7 -2.551 2.523 1.115 -1.33 -0.12", "O8 -2.483 -0.221 0.776 -1.33 -0.50", "O9 -1.688 1.913 -1.732 -0.77 +1.92", "O10 0.170 2.891 0.775 -1.33 -0.47", "O11 -0.148 -2.645 0.860 -1.33 -0.54", "O12 0.277 -2.401 -1.860 -1.34 -0.23", "In13 -1.115 -1.195 2.142 +1.92 -0.24", "In14 1.353 1.624 2.143 +1.92 -0.18", "In15 1.387 -3.395 2.180 +1.93 -0.22", "In16 -3.661 0.986 2.166 +1.92 -0.08", "O17 -4.726 2.851 -1.488 -1.27 +0.39"]}, "references": {"Mg_In(-1)": "One Mg lies on a 6-fold site of In, with 6 O at 2.15 Å. The site of In that holds Mg is of kind 1 of 2, which has 6 O at 2.18 Å in the perfect crystal."}, "primitive_cell_Å": ["5.0785 5.0785 5.0785", "5.0785 -5.0785 -5.0785", "-5.0785 5.0785 -5.0785"], "supercell_matrix": [[-1, 1, 0], [-1, -1, -2], [-1, -2, -1]], "nearest_image_Å": 14.4}, "run_times": ["r²SCAN relaxation in VASP, with core levels and a triplet's single point, 2 runs (160 atoms): 756 to 1,611 s each on 16 vCPUs (AMD EPYC).", "r²SCAN relaxation of the perfect cell in VASP, with core levels and Bader charges (160 atoms): 545 s on 16 vCPUs (AMD EPYC).", "r²SCAN single point in VASP, and its Bader charges in critic2, 3 runs (160 atoms): 471 to 965 s each on 16 vCPUs (AMD EPYC, Intel Xeon).", "r²SCAN single points without a core hole and with each, in VASP, from a semilocal warm-up, 3 runs (160 atoms): 645 to 4,791 s each on 16 vCPUs (AMD EPYC, Intel Xeon).", "HSE06 single point without a core hole, in VASP, from a semilocal warm-up, 3 runs (160 atoms): 1,614 to 2,062 s each on 16 vCPUs (AMD EPYC, Intel Xeon).", "HSE06 single point with a core hole, in VASP, from a semilocal warm-up, 5 runs (160 atoms): 1,536 to 3,300 s each on 16 vCPUs (AMD EPYC).", "PBEsol single points without a core hole and with each, in VASP, from a semilocal warm-up, 3 runs (160 atoms): 446 to 684 s each on 16 vCPUs (AMD EPYC).", "PBEsol single point without a core hole, in VASP, from a semilocal warm-up (160 atoms): 215 s on 16 vCPUs (AMD EPYC)."]}